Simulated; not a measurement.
{"formula": "Ag2Ga2Se3S", "space_group": "C2", "property": "Seebeck coefficient against doping and temperature", "of": {"carriers": "holes"}, "method": {"name": "Boltzmann equation at a constant relaxation time, on HSE06's bands with spin–orbit coupling, as our own script fitted them to its levels and r²SCAN's", "program": "The DFT code and BoltzTraP2 26.3.1"}, "notes": ["BoltzTraP2 interpolated the bands from 447 k-points that symmetry leaves distinct, and misses further points near the edges by about 1 meV.", "Each mass is that of one parabolic band with as many holes and the same conductivity or Seebeck coefficient.", "The values without an axis are for grains of all orientations side by side. In so low a symmetry the axes are the conductivity's principal ones, which are found anew at each doping and temperature.", "While one sign of carrier conducts, the coefficient depends on how the relaxation time changes with energy, and not on its length. The second set of values has scattering in proportion to the density of states, which in doped crystals missed measurements by more, nearly always falling short, and sometimes had the wrong sign.", "Doping only moves the Fermi level in the static crystal's bands, which is crude at 10²¹ per cm³. Phonon drag and polarons are left out, and whether the crystal can be so doped or so heated isn't calculated.", "The remaining notes are on the crystal's structure and ground state.", "r²SCAN puts Cu's and Ag's filled d levels too high, so such a compound's gap is typically 0.6 to 1.1 eV too narrow, and can close."], "caution": "Some of these results are doubtful; see the notes after them.", "structure": {"cell": {"a": 12.29, "b": 6.011, "c": 5.883, "beta": 118.43}, "sites": [["Ag", "4c", 0.1139, 0, 0.8276], ["Ga", "4c", 0.1246, 0.4961, 0.3764], ["Se", "2a", 0, 0.7206, 0], ["Se", "4c", 0.2429, 0.2359, 0.2699], ["S", "2b", 0, 0.3002, 0.5]], "relaxed_in": "r²SCAN", "starting_structure": "a calculated one from the Materials Project"}, "values": {"net_doping_per_cm3": [1e+18, 1e+19, 1e+20, 1e+21], "seebeck_coefficient_microvolt_per_K": {"300 K": [454, 264, 125, 68], "600 K": [608, 413, 238, 116], "900 K": [700, 502, 312, 151]}, "seebeck_coefficient_with_scattering_by_density_of_states_microvolt_per_K": {"300 K": [370, 180, 38, -1], "600 K": [487, 291, 114, 15], "900 K": [570, 373, 184, 45]}, "seebeck_coefficient_by_axis_microvolt_per_K": {"best conducting": {"300 K": [434, 245, 109, 56], "600 K": [580, 385, 212, 103], "900 K": [674, 477, 288, 154]}, "second": {"300 K": [480, 289, 139, 71], "600 K": [628, 432, 252, 120], "900 K": [712, 514, 322, 141]}, "third": {"300 K": [475, 284, 140, 80], "600 K": [636, 440, 262, 129], "900 K": [723, 525, 333, 160]}}, "conductivity_over_relaxation_time_1e18_per_ohm_m_s": {"300 K": [0.046, 0.44, 3.6, 24], "600 K": [0.032, 0.32, 2.9, 21], "900 K": [0.024, 0.24, 2.3, 18]}, "conductivity_over_relaxation_time_by_axis_1e18_per_ohm_m_s": {"best conducting": {"300 K": [0.076, 0.72, 5.1, 26], "600 K": [0.044, 0.43, 3.7, 22], "900 K": [0.029, 0.28, 2.7, 19]}, "second": {"300 K": [0.035, 0.35, 3.3, 25], "600 K": [0.03, 0.3, 2.8, 22], "900 K": [0.024, 0.24, 2.3, 19]}, "third": {"300 K": [0.027, 0.27, 2.4, 21], "600 K": [0.023, 0.23, 2.2, 19], "900 K": [0.02, 0.2, 1.9, 16]}}, "undoped_seebeck_coefficient_microvolt_per_K": {"900 K": -681}, "undoped_seebeck_coefficient_with_scattering_by_density_of_states_microvolt_per_K": {"900 K": -894}, "undoped_seebeck_coefficient_by_axis_microvolt_per_K": {"best conducting": {"900 K": -693}, "second": {"900 K": -672}, "third": {"900 K": -678}}, "undoped_conductivity_over_relaxation_time_1e18_per_ohm_m_s": {"900 K": 0.00023}, "undoped_conductivity_over_relaxation_time_by_axis_1e18_per_ohm_m_s": {"best conducting": {"900 K": 0.00024}, "second": {"900 K": 0.00022}, "third": {"900 K": 0.00022}}, "undoped_carriers_of_each_sign_per_cm3": {"900 K": 1200000000000000.0}, "fermi_level_below_the_valence_band_top_eV": {"300 K": [-0.07, -0.01, 0.08, 0.24], "600 K": [-0.22, -0.1, 0.03, 0.21], "900 K": [-0.41, -0.23, -0.05, 0.17]}, "conductivity_mass_in_electron_masses": {"300 K": [0.61, 0.63, 0.78, 1.2], "600 K": [0.87, 0.88, 0.96, 1.3], "900 K": [1.2, 1.2, 1.2, 1.6]}, "seebeck_mass_in_electron_masses": {"300 K": [0.74, 0.76, 1.0, 2.3], "600 K": [1.2, 1.2, 1.4, 2.2], "900 K": [1.6, 1.7, 1.7, 2.1]}, "highest_power_factor_over_relaxation_time_1e10_W_per_m_K2_s": {"300 K": 11, "600 K": 29, "900 K": 41}, "doping_at_that_power_factor_per_cm3": {"300 K": 1e+21, "600 K": 9e+20, "900 K": 9e+20}, "seebeck_coefficient_at_that_power_factor_microvolt_per_K": {"300 K": 68, "600 K": 120, "900 K": 156}, "with_a_coefficient_of_at_least_100_microvolt_per_K": {"highest_power_factor_over_relaxation_time_1e10_W_per_m_K2_s": {"300 K": 6.9}, "doping_at_that_power_factor_per_cm3": {"300 K": 2e+20}, "seebeck_coefficient_at_that_power_factor_microvolt_per_K": {"300 K": 101}}, "gap_of_these_bands_eV": 1.61}, "ground_state": {"method": "r²SCAN", "program": "dft", "energy_above_hull_meV_per_atom": 2, "magnetic_order": "none"}, "notes_on_the_results": {"notes": ["The bands are r²SCAN's, corrected by a fit to HSE06's own levels at 39 k-points. Near the edges the fit misses a point that is left out of it by about 3 meV, on average.", "The bands have a gap of 1.61 eV, against a gap of 1.04 eV in r²SCAN with spin–orbit coupling.", "Within 0.3 eV of their top, the valence bands have maxima at Γ (one valley) and at Γ (one valley, 0.22 eV lower).", "The undoped values hang on the gap, and the coefficient above all on the assumption that electrons and holes have the same relaxation time. At 900 K they hold only for a perfect crystal, since a real one's defects can outnumber so few carriers. At 900 K the coefficient can be tens of μV/K off, since the sums count no state over 18 kT from the Fermi level. At 300 and 600 K the gap is too wide for the sums to give them.", "The highest power factor is sought among the dopings of 10¹⁷ to 10²¹ per cm³ that give the coefficient the carriers' own sign, and leave the Fermi level within 0.5 eV of the gap. At 300 K it is still rising at one of those limits. At 300 K its coefficient is under 100 μV/K in size, so the carriers' own conduction of heat would leave a poor thermoelectric."], "on_the_method": {"known_error": "In our only tests with gaps over 1 eV in r²SCAN, on three oxides and TiCoSb, whose gaps reach 2.2 eV, it fell short of all 14 measured coefficients, typically by a third."}}, "run_times": {"this_property": ["r²SCAN+SOC single point with band energies, 7 runs (8 atoms, 60 k-points): from 13 s (bands at 9 k-points) to 46 s (bands at 109 k-points) on 16 vCPUs (AMD EPYC), summing to 4.0 min.", "Gaussian-process model of a hybrid's correction to the bands, 3 runs: 2 to 4 s each on 4 vCPUs, summing to 9 s.", "HSE06+SOC single point with band energies, 2 runs (8 atoms, 24 k-points, light settings): 2.7 min (bands at 12 k-points) and 3.7 min (bands at 18 k-points) on 16 vCPUs (AMD EPYC).", "BoltzTraP2, band interpolation and Boltzmann transport (8 atoms, 10 bands, 447 irreducible k-points): 26 s on 4 vCPUs (Intel Xeon).", "BoltzTraP2, band interpolation and search for valleys (8 atoms, 10 bands, 447 irreducible k-points): 20 s on 4 vCPUs (Intel Xeon).", "Together these used 2.8 vCPU-hours."]}}